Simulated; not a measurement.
{"material": "amorphous Ta₀.₇Sm₀.₃O₂.₂ on 4H-SiC", "family": "amorphous insulators on GaN and silicon carbide", "design": {"channel": "4H-SiC", "host": "Ta", "guest": "Sm", "share": 0.3, "nitrogen": 0}, "what": "band alignment of amorphous Ta₀.₇Sm₀.₃O₂.₂ on 4H-SiC(0001)", "method": "The line-up is the mean of 10 stacks in r²SCAN, and the insulator's edges are the median of 6 vibrating cells in dielectric-dependent PBE0. All were quenched with the learned potential PET-MAD. The channel's edges are HSE06's, with spin–orbit coupling. The code is our DFT code, but for the channel's lattice and spin–orbit shift and the permittivity, which are VASP's. The interfaces are abrupt, with no interlayer. A stack has a gap if r²SCAN gives it over 0.3 eV at its one k-point. The others are averaged in, and the barriers are unsound if they are the majority. The optical permittivity is from r²SCAN in VASP.", "check_against_measurements": {"summary": "Barriers for holes were compared with 18 photoemission values from three groups, mostly of simple oxides on GaN. A change of insulator within one group's values was 0.63 eV off, against 1.03 eV for predicting no change, but among the metal oxides alone it was hardly better than predicting no change. Barriers for electrons failed the same check (1.6 eV off, no better than no change), and oxynitrides, the interface's own dipole and the other properties are unchecked.", "properties": {"barrier for holes": {"bar": "missed, with an error in a change of 0.63 eV, where 0.5 was allowed and predicting no change gives 1.03", "least_change_taken_as_resolved": "0.65 eV"}}, "failed": {"barrier for electrons": "an error in a change of 1.63 eV, against a bar of 0.50 and 1.60 for predicting no change"}}, "known_limit": "Against 12 measured cases on GaN and SiC, ten of this method's conduction edges were within about 0.8 eV, as often high as low. MgO's was about 3 eV too low, and that of an oxide of Al and Ti 1.5 eV too high. So a change in the barrier for electrons between insulators was no better than predicting none. Where our DFT code holds a lanthanide's 4f shell in the core, it uses pslibrary's PAW files with an added f projector. That projector was set by agreement with VASP, so a repeat in VASP isn't wholly independent.", "caveats": ["The learned potential treated Sm as Y. DFT has Sm with its 4f shell in the core, so the edges leave out any 4f levels.", "By our own rule, a cell is partly crystallised if its cations' strongest Bragg peak is over half a perfect crystal's. Glassy ones have 0.15 to 0.4 of it, and some lie between.", "The hybrid's gaps of these glasses can miss those of real films by about 2 eV either way. Silica's is 9.9 eV against a measured 8.9 (Afanas'ev and Stesmans, 2000), and MgO's barriers on GaN are 2.3 eV for holes and 0.1 for electrons, against a measured 1.2 and 2.8 (Supardan and colleagues, 2019)."], "percent_of_stacks_with_a_gap": 100.0, "channel_gap_ev": 3.137, "values": {"electron_barrier_ev": 0.302, "hole_barrier_ev": 2.277, "insulator_gap_ev": 5.716, "density_g_cm3": 7.187, "optical_permittivity": 3.889}, "standard_errors_of_sampling": {"electron_barrier_ev": 0.153, "hole_barrier_ev": 0.175, "insulator_gap_ev": 0.143, "density_g_cm3": 0.145, "optical_permittivity": 0.086}, "partly_crystallised_but_counted_with_the_rest": {"stacks": "0 of 10", "cells_of_the_glass": "1 of 6"}, "definitions": "The barrier for holes is the channel's valence edge less the insulator's, and that for electrons is the insulator's conduction edge less the channel's. By our own rule, the glass's valence edge passes over one filled level for every 20 anions, which in oxides usually puts it 0.2 to 0.7 eV under the highest, and with nitrogen can put it further. Its conduction edge passes over up to as many empty levels that are spread over fewer than ten atoms.", "run_times": ["r²SCAN and HSE06 on the channel's crystal in our DFT code (8 atoms): 8 s on 16 vCPUs (Intel Xeon).", "melt, quench and vibrations of the glass with PET-MAD, 6 runs (96 atoms): 1,750 to 2,171 s each on 4 vCPUs (AMD EPYC).", "r²SCAN relaxation of the glass in our DFT code, 6 runs (96 atoms): 201 to 700 s each on 16 vCPUs (AMD EPYC, Intel Xeon).", "levels of the glass in our DFT code, once with HSE06 and twice with dielectric-dependent PBE0, 6 runs (96 atoms): 224 to 387 s each on 16 vCPUs (AMD EPYC).", "melt and quench of the insulator on the channel with PET-MAD, 10 runs (276 atoms): 1,182 to 1,831 s each on 16 vCPUs (AMD EPYC).", "r²SCAN relaxation of the stack in our DFT code, 10 runs (372 atoms): 240 to 470 s each on 16 vCPUs (AMD EPYC, Intel Xeon)."]}